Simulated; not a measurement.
{"formula": "Ba5AsI5", "space_group": "C2/m", "property": "relaxed structure and formation energy", "method": {"name": "r²SCAN+rVV10", "program": "our DFT code"}, "notes": ["A learned potential took the relaxation's first steps, and DFT finished it. No distortion of lower symmetry was looked for, except any that an order of spins or orbitals brings, so the crystal may be unstable against one.", "The values with spin–orbit coupling rest on a further run, with no atom moved. All the others leave it out. In our tests on six compounds, our DFT code and VASP differed by 0.01 eV per atom on average in the coupling's effect on the formation energy.", "The hull is built from a list of measured and predicted phases of these elements, in the same method. Most of those were relaxed by a learned potential and then loosely by DFT, which in a few left the potential's cell as it was.", "The states at the Fermi level are averaged over about 0.1 eV.", "A label such as Ba1 counts that element's sites, in the structure's order.", "The formation energy is relative to bcc Ba, grey As and solid I₂.", "Our list of phases has no other structure of this formula, so none was compared."], "values": {"formation_energy_eV_per_atom": -1.765, "energy_above_hull_meV_per_atom": 29, "cohesive_energy_eV_per_atom": 3.72, "band_gap_eV": 0.0, "states_at_fermi_level_per_eV_per_atom": 0.44, "unenhanced_sommerfeld_coefficient_mJ_per_K2_per_mol_of_atoms": 1.03, "density_g_per_cm3": 4.79, "volume_Å3_per_atom": 43.99, "magnetic_order": "none", "formation_energy_with_spin_orbit_eV_per_atom": -1.754, "band_gap_with_spin_orbit_eV": 0.0, "states_at_fermi_level_with_spin_orbit_per_eV_per_atom": 0.44, "dimensions_of_bonding": 3, "is_polar": false, "nearest_neighbours_Å": {"Ba–As": 3.16, "Ba–I": 3.43}, "neighbours": {"Ba1": "2 As at 3.43 Å and 4 I (2 at 3.47 and 2 at 3.51 Å) [BaAs₂I₄ octahedron, angles 86 to 94°]", "Ba2 and Ba3": "1 As at 3.16 to 3.21 Å and 5 I at 3.43 to 3.66 Å [BaAsI₅ octahedron, angles 83 to 96°]", "As": "6 Ba (2 at 3.16, 2 at 3.21 and 2 at 3.43 Å)", "I1": "4 Ba (2 at 3.43 and 2 at 3.50 Å)", "I2": "5 Ba at 3.45 to 3.56 Å", "I3": "5 Ba at 3.45 to 3.66 Å"}, "lowest_mixture_of_other_formulas": [{"formula": "Ba3AsI2", "space_group": "C2/m", "share_of_atoms": 0.545, "formation_energy_eV_per_atom": -1.718, "structure_is_from": "Alexandria"}, {"formula": "BaI2", "space_group": "Pnma", "share_of_atoms": 0.409, "formation_energy_eV_per_atom": -2.096, "structure_is_from": "the Materials Project"}, {"formula": "Ba", "share_of_atoms": 0.045}], "energy_above_that_mixture_meV_per_atom": 29}, "structure": {"cell": {"a": 15.266, "b": 6.86, "c": 9.778, "beta": 109.06}, "sites": [["Ba", "2a", 0, 0, 0], ["Ba", "4i", 0.3411, 0, 0.1486], ["Ba", "4i", 0.3468, 0, 0.6906], ["As", "2b", 0, 0.5, 0], ["I", "2d", 0, 0.5, 0.5], ["I", "4i", 0.1577, 0, 0.8121], ["I", "4i", 0.172, 0, 0.3415]], "relaxed_in": "r²SCAN+rVV10", "before_relaxation": {"source": "a calculated one from the Alexandria database", "space_group": "C2/m", "cell": {"a": 15.591, "b": 6.959, "c": 9.922, "beta": 108.96}, "sites": [["Ba", "2a", 0, 0, 0], ["Ba", "4i", 0.344, 0, 0.1488], ["Ba", "4i", 0.348, 0, 0.6934], ["As", "2b", 0, 0.5, 0], ["I", "2d", 0, 0.5, 0.5], ["I", "4i", 0.1615, 0, 0.8194], ["I", "4i", 0.1749, 0, 0.3385]]}}, "notes_on_the_results": {"notes": ["Through its 2 As and 4 I, Ba1 shares edges with 10 Ba, and corners with 6 Ba (Ba–As/I–Ba 169 to 180°). Through its 1 As and 5 I, Ba2 shares edges with 10 Ba, and corners with 4 Ba (Ba–As/I–Ba 167 to 180°). Through its 1 As and 5 I, Ba3 shares edges with 9 Ba, and corners with 6 Ba (Ba–As/I–Ba 168 to 180°).", "No lower state came from starting with parallel or opposed spins."], "on_the_method": {"known_error": "On compounds with a large volume per atom in our tests, it missed measured formation enthalpies by 0.06 eV per atom and volumes by 1.7% on average. Its competing phases and elements may have used any of our builds. Put on one zero, their energies agreed within 0.13 meV per atom in nine of ten, but about one magnetic run in fifty ended in another state."}}, "run_times": {"relaxation_and_ground_state": ["The learned potential PET-MAD, first guess at the structure, which DFT may not use (11 atoms): 14 s on 4 vCPUs (AMD EPYC).", "Our DFT code, r²SCAN+rVV10 single point, 3 runs (11 atoms): from 16 s (36 k-points, light settings) to 61 s (30 k-points, spin-polarised) on 4 vCPUs (Intel Xeon), summing to 1.9 min.", "Our DFT code, r²SCAN+rVV10 single point, 7 runs (spin-polarised, light settings): from 6 s (11 atoms, 36 k-points) to 37 s (22 atoms, 25 k-points) on 16 vCPUs, summing to 82 s.", "Our DFT code, r²SCAN+rVV10 relaxation, 2 runs (11 atoms): 13 s (100 k-points, 6 steps) and 18 s (200 k-points, 4 steps) on 16 vCPUs (AMD EPYC).", "Our DFT code, r²SCAN+rVV10 single point with band energies (11 atoms, 108 k-points, bands at 139 k-points): 21 s on 16 vCPUs (AMD EPYC).", "Our DFT code, r²SCAN+rVV10 single point with density of states (11 atoms, 36 k-points, 288-point k-mesh for the density of states): 13 s on 16 vCPUs (AMD EPYC).", "Our DFT code, r²SCAN+rVV10+SOC single point with density of states (11 atoms, 36 k-points, 288-point k-mesh for the density of states): 48 s on 16 vCPUs (AMD EPYC).", "Together these used 61 vCPU-minutes."]}}